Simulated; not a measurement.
{"formula": "RbCeCoF6", "space_group": "Imma", "property": "magnetic ground state among collinear orders", "method": {"name": "r²SCAN+U (U = 1 eV on Ce and 2.3 eV on Co)", "program": "dft", "known_error": "On oxides and halides with a U in our tests, it told rightly whether a magnet has a net moment or is an antiferromagnet in 158 of 184, missed measured ordered moments by 0.3 μB on average, and gave an order to 10 of 11 that really have none."}, "notes": ["The moments are spins alone, and a site's is that within a sphere whose radius is about 0.4 of its atom's shortest bond.", "A label such as F3 counts that element's sites, in the structure's order.", "The electrons with a U may settle in several states, and this is the lowest that a search found in this cell. The moment on Ce is the spin alone, without the orbital moment, which opposes the spin and is usually larger.", "In our tests on five chlorides and bromides, the gap in r²SCAN with a U was up to 1.5 eV too narrow. We have tested no fluoride, whose gap may be several eV too narrow."], "caution": "Some of these results are doubtful; see the notes after them.", "values": {"magnetic_order": "antiferromagnetic", "kind_of_order_is_decided_in_this_method": false, "net_moment_μB_per_formula_unit": 0.0, "site_moments_μB": {"Ce": [0.94, -0.94], "Co": [2.63, -2.63], "F3": [0.03, -0.03]}, "list_of_orders": [{"order": "the ground state's order (spins opposed in all of the Co–Co pairs at 3.67 Å, all at 6.49 Å, all of the Ce–Ce pairs at 3.95 Å and half of the Ce–Co pairs at 3.73 Å)", "energy_meV_per_magnetic_atom": -2.0}, {"order": "spins opposed in all of the Co–Co pairs at 3.67 Å, all at 6.49 Å, none of the Ce–Ce pairs at 3.95 Å and half of the Ce–Co pairs at 3.73 Å", "energy_meV_per_magnetic_atom": -2.0}, {"order": "spins opposed in all of the Co–Co pairs at 3.67 Å, none at 6.49 Å, all of the Ce–Ce pairs at 3.95 Å and half of the Ce–Co pairs at 3.73 Å", "energy_meV_per_magnetic_atom": -1.6}, {"order": "Ce opposed to Co (spins opposed in none of the Co–Co pairs at 3.67 Å, none at 6.49 Å, none of the Ce–Ce pairs at 3.95 Å and all of the Ce–Co pairs at 3.73 Å)", "energy_meV_per_magnetic_atom": 0.0}, {"order": "parallel spins", "energy_meV_per_magnetic_atom": 0}]}, "structure": {"cell": {"a": 7.341, "b": 7.896, "c": 10.307}, "sites": [["Rb", "4e", 0, 0.25, 0.583], ["Ce", "4a", 0, 0, 0], ["Co", "4c", 0.25, 0.25, 0.25], ["F", "4e", 0, 0.25, 0.1577], ["F", "4e", 0, 0.25, 0.8778], ["F", "16j", 0.2251, 0.0645, 0.3839]], "relaxed_in": "r²SCAN+U (U = 1 eV on Ce and 2.3 eV on Co)", "starting_structure": "a calculated one from the Alexandria database"}, "ground_state": {"method": "r²SCAN+U", "program": "dft", "energy_above_hull_meV_per_atom": 85}, "notes_on_the_results": {"notes": ["By their coarse meshes of k-points, the list's energies can be several meV off.", "The magnetic order is undecided, since the lowest states are too close to rank with confidence. One of them has a net moment of 1.0 μB per formula unit, and the values are for another. Co spins are opposed in all of the Co–Co pairs at 3.67 Å. Ce spins are opposed in all of the Ce–Ce pairs at 3.95 Å. The spins form alternating (110) layers, 2.7 Å apart.", "This is the lowest state found from 12 collinear starts. The list's distances and energies, per Ce or Co atom, are from rougher runs with fewer k-points, on the structure relaxed from parallel spins. With the full k-points, and relaxed only where that promised a gain, this state lies 2.0 meV per Ce or Co atom below parallel spins. Relaxing this order promised next to no gain, so its structure is the one to which the parallel start relaxed. The list leaves out further states, from −1.6 up."]}}